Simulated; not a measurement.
{"series": "the O 1s line of O that is bonded to two Si at an interface, from that of the amorphous HfO₂ there, by the stack", "what_changes": "the stack, and the atom's own place and strain", "about": "These values are gathered from the members' own records, and the series may have further members that aren't given here. A pair of members is compared in the methods that have both. The methods disagree on it if two put it in opposite orders, each by more than any stated margin, and it's otherwise too close to tell if one is within that margin. Signs are counted likewise. A percentage is null where the mean size is within the margin. Agreement between methods doesn't show that they're right.", "quantities": [{"quantity": "its shift, in eV", "methods_and_checks": [{"for": ["O107 in a stack of HfO₂ on Si(001), 0.1 Å into the amorphous HfO₂ from interface 1"], "about": "XPS binding energies by ΔSCF in VASP 6.6.1, with plane waves to 420 eV and PAW potentials, in the screened hybrid HSE06, the meta-GGA r²SCAN and the GGA PBEsol, each self-consistent. A binding energy is the total energy with one core electron taken from one atom, less the ground state's, with the atoms held. The valence electrons relax about the hole. The hole is spherical and has no spin, and the other core electrons are frozen, so there are no multiplets, spin–orbit splittings, satellites or widths. The structures were relaxed beforehand in our DFT code's HSE06. The runs have the one k-point (¼, ¼, ¼). The electron leaves the cell, and the hole's periodic images are removed by this study's own solution of Komsa and Pasquarello's model, with the layers' calculated optical permittivities. That leaves a lone hole at its nearest interface, with the thick layer on each side going on for ever, and with any layer of under 8.5 Å between them as it is. No layer has free carriers. Each binding energy is calculated as a difference from the same line in a gas, and put on an absolute scale by the measured O 1s at 539.9 eV in H₂O (as given in Huang, J. Chem. Theory Comput., 20, 7990, 2024). A shift uses no measured value. The valence edge of Si is its bulk's, at the layer's middle in the clean stack, in each functional's own bands, and a crystal's includes spin–orbit coupling. Its distance from this cell's last filled level is our DFT code's, with r²SCAN's for PBEsol. A measurement from the Fermi level is higher by that level's height over the edge. Against measurements, this study's HSE06 values (r²SCAN's at metals) were off on average by 0.32 eV (28.4%) in 55 shifts of atoms at interfaces or defects (with the right sign in 50 of the 51 of 0.3 eV or more), 0.33 eV (12.1%) in 16 shifts between layers (with the right sign in 16 of the 16 of 0.3 eV or more) and 0.42 eV (42% of a typical shift of 1 eV) in 38 lines counted from another element's or from a metal's Fermi level. Our marks are 25% with nine right signs in ten for each of the first two groups, and 0.5 eV for the third. By those, the first misses. Without GeO₂'s values, whose miss led us to change Ge's PAW file, the first group was 0.29 eV (26.6%) off, and the first misses. 49 more measured values have no calculated one. A measured peak's assignment to a bonding is itself often inferred, and some were measured on another shell, as Ga's and Ge's 3d. Of the shifts in the first two groups, O's 12 were 0.50 eV (32.1%) off. As a test of the frozen core, HSE06's shifts between gas molecules were set against all-electron ΔSCF in PySCF: O 1s was, on average over 15 shifts, 0.02 eV (1%) off. Each value is one atom's, in one small model, and atoms of one bonding differ by a few tenths of an eV in a glass. The core is frozen but for the hole."}, {"for": ["O212 in a stack of amorphous HfO₂ on amorphous SiO₂ (model 2), 0.8 Å into the amorphous SiO₂ from interface 1", "O74 in a stack of amorphous HfO₂ on amorphous SiO₂, 0.1 Å into the amorphous HfO₂ from interface 2"], "about": "XPS binding energies by ΔSCF in VASP 6.6.1, with plane waves to 420 eV and PAW potentials, in the screened hybrid HSE06, the meta-GGA r²SCAN and the GGA PBEsol, each self-consistent. A binding energy is the total energy with one core electron taken from one atom, less the ground state's, with the atoms held. The valence electrons relax about the hole. The hole is spherical and has no spin, and the other core electrons are frozen, so there are no multiplets, spin–orbit splittings, satellites or widths. The structures were relaxed beforehand in our DFT code's HSE06. The runs have the one k-point (¼, ¼, ¼). The electron leaves the cell, and the hole's periodic images are removed by this study's own solution of Komsa and Pasquarello's model, with the layers' calculated optical permittivities. That leaves a lone hole at its nearest interface, with the thick layer on each side going on for ever, and with any layer of under 8.5 Å between them as it is. No layer has free carriers. Each binding energy is calculated as a difference from the same line in a gas, and put on an absolute scale by the measured O 1s at 539.9 eV in H₂O (as given in Huang, J. Chem. Theory Comput., 20, 7990, 2024). A shift uses no measured value. The valence edge of amorphous HfO₂ is its bulk's, at the layer's middle in the clean stack, in each functional's own bands, and a crystal's includes spin–orbit coupling. Its distance from this cell's last filled level is our DFT code's, with r²SCAN's for PBEsol. A measurement from the Fermi level is higher by that level's height over the edge. Against measurements, this study's HSE06 values (r²SCAN's at metals) were off on average by 0.32 eV (28.4%) in 55 shifts of atoms at interfaces or defects (with the right sign in 50 of the 51 of 0.3 eV or more), 0.33 eV (12.1%) in 16 shifts between layers (with the right sign in 16 of the 16 of 0.3 eV or more) and 0.42 eV (42% of a typical shift of 1 eV) in 38 lines counted from another element's or from a metal's Fermi level. Our marks are 25% with nine right signs in ten for each of the first two groups, and 0.5 eV for the third. By those, the first misses. Without GeO₂'s values, whose miss led us to change Ge's PAW file, the first group was 0.29 eV (26.6%) off, and the first misses. 49 more measured values have no calculated one. A measured peak's assignment to a bonding is itself often inferred, and some were measured on another shell, as Ga's and Ge's 3d. Of the shifts in the first two groups, O's 12 were 0.50 eV (32.1%) off. As a test of the frozen core, HSE06's shifts between gas molecules were set against all-electron ΔSCF in PySCF: O 1s was, on average over 15 shifts, 0.02 eV (1%) off. Each value is one atom's, in one small model, and atoms of one bonding differ by a few tenths of an eV in a glass. The core is frozen but for the hole."}], "members": [{"member": "O107 in a stack of HfO₂ on Si(001), 0.1 Å into the amorphous HfO₂ from interface 1", "HSE06": 0.99, "r²SCAN": 1.05, "PBEsol": 0.89}, {"member": "O212 in a stack of amorphous HfO₂ on amorphous SiO₂ (model 2), 0.8 Å into the amorphous SiO₂ from interface 1", "HSE06": 1.44, "r²SCAN": 1.52, "PBEsol": 1.43}, {"member": "O74 in a stack of amorphous HfO₂ on amorphous SiO₂, 0.1 Å into the amorphous HfO₂ from interface 2", "HSE06": 1.44, "r²SCAN": 1.49, "PBEsol": 1.34}], "agreement": {"margin": 0.1, "all methods": {"on_each_member's_sign": {"agree": 3, "disagree": 0}, "on_each_pair's_order": {"agree": 2, "disagree": 0, "too_close_to_tell": 1}}, "r²SCAN against HSE06": {"on_each_member's_sign": {"agree": 3, "disagree": 0}, "on_each_pair's_order": {"agree": 2, "disagree": 0, "too_close_to_tell": 1}, "mean_difference": 0.0633, "mean_absolute_difference_as_percent_of_the_mean_size": 4.9, "mean_absolute_difference_in_changes_between_members_as_percent_of_their_mean_size": 6.7}, "PBEsol against HSE06": {"on_each_member's_sign": {"agree": 3, "disagree": 0}, "on_each_pair's_order": {"agree": 2, "disagree": 0, "too_close_to_tell": 1}, "mean_difference": -0.07, "mean_absolute_difference_as_percent_of_the_mean_size": 5.4, "mean_absolute_difference_in_changes_between_members_as_percent_of_their_mean_size": 20.0}}}]}